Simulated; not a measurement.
{"formula": "Ga2Se3", "space_group": "Cc", "property": "point defect", "of": {"defect": "Zn on Ga's site", "site": ["Ga", "4a", 0, 0.085, 0]}, "method": {"name": "HSE06 supercell at one k-point, with the atoms held where r²SCAN left them after a search in PBEsol, and corrected for its size", "program": "VASP 6.6.1, with our DFT code for the band gap and the permittivities, and pydefect 0.10.1 for the correction", "known_error": "Only two deep acceptors' levels were checked, which were 0.06 and 0.13 eV deeper than measured; it binds localised holes less deeply than our study in r²SCAN, by up to 2 eV in the widest gaps."}, "notes": ["Charges from +1 to −1 were calculated, in a supercell of 50 atoms whose images lie 10.9 Å apart. There, at one mean-value k-point, away from Γ, VASP relaxed nine defect structures with PBEsol, and then, with r²SCAN, the best at each charge that the defect held. A relaxation stops, often at its first step in the second functional, once it is predicted to gain under 4 meV more in the first or 8 meV in the second, and that gain is counted. One that runs out of steps may have up to 50 meV left. The size correction (after Kumagai and Oba) uses a static permittivity of 9.5 to 12.0 by axis. Of two sites it is on the one that is lowest at a charge of −1, by 0.01 eV in PBEsol. Its other charges were started only there, and on another site its levels may differ.", "Only the nearest neighbours are listed, so longer bonds may be left out.", "The remaining notes are on the crystal's structure and ground state.", "The gap in r²SCAN is typically 20 to 30% too narrow, by our tests."], "caution": "The crystal's structure or ground state is in some doubt; see the notes after the results.", "values": {"host_band_gap_eV": 2.11, "stable_charges": [0, -1], "further_charges_may_be_stable": true, "transition_levels": [{"charges": "0/-1", "above_valence_band_eV": 0.33, "below_conduction_band_eV": 1.78}]}, "structure": {"cell": {"a": 6.727, "b": 11.829, "c": 6.696, "beta": 108.6}, "sites": [["Ga", "4a", 0, 0.085, 0], ["Ga", "4a", 0.032, 0.2514, 0.5036], ["Se", "4a", 0.1342, 0.4146, 0.3631], ["Se", "4a", 0.145, 0.2565, 0.8898], ["Se", "4a", 0.1617, 0.0782, 0.3849]], "relaxed_in": "r²SCAN", "starting_structure": "a measured one from the Crystallography Open Database"}, "ground_state": {"method": "r²SCAN", "program": "our DFT code", "energy_above_hull_meV_per_atom": 0, "magnetic_order": "none"}, "notes_on_the_results": {"notes": ["VASP then ran HSE06 on three of the defect's structures and on the perfect cell, with the atoms held. Those are the states that were stable in r²SCAN or might become so, and the hybrid hasn't tested any other charge. The valence-band top is the perfect cell's highest level, moved by r²SCAN's step from its k-point to the true top, and the gap of 2.1 eV is HSE06's by our DFT code.", "As the Fermi level rises through the gap, the defect's charge goes from 0 to −1. (0/−1) lies 0.33 eV above the valence-band top and 1.78 eV below the conduction-band bottom. No positive state was found to be stable in the gap (but no starting structure put a second hole into the first one's distortion).", "Counting from the valence-band top, the study from r²SCAN's energies, in the same gap, has (0/−1) at 0.53 eV. That study's energy at a charge of 0 isn't plain r²SCAN's, whose self-interaction tends to spread a carrier. The trapped hole's energy is taken from its orbital, as calculated in the same structure without that carrier.", "At a charge of −1, it has 4 Se at 2.35 to 2.48 Å, where Ga had 4 Se at 2.34 to 2.46 Å. At a charge of 0, with one unpaired electron and 68% of the atoms' spin on one Se, it has 4 Se at 2.43 to 2.47 Å, where Ga had 4 Se at 2.34 to 2.46 Å.", "With self-interaction taken out, the study in r²SCAN traps a hole 0.53 eV from the valence-band top, at a charge of 0. Methods can differ by half an eV or more on such a carrier, even on one structure.", "The remaining notes are on the crystal's structure and ground state.", "Only estimates put some other structures of this formula higher, so one may still be lower. They rest partly on a stored DFT result in VASP's r²SCAN, shifted by a fit to the scale of our DFT code's r²SCAN, and partly on a structure that a learned potential relaxed, and DFT didn't."]}, "run_times": {"this_property": ["Our DFT code, r²SCAN single point (10 atoms, 36 k-points): 5 s on 4 vCPUs (AMD EPYC 9R05).", "Our DFT code, HSE06 single point with band energies (10 atoms, 36 k-points, bands at 1 k-point): 69 s on 16 vCPUs (AMD EPYC).", "Our DFT code, r²SCAN single point with band energies (10 atoms, 80 k-points, bands at 4 k-points): 47 s on 4 vCPUs (Intel Xeon).", "Our DFT code, r²SCAN DFPT Γ-point phonons, permittivity and Born charges with their ground state (10 atoms, 4×4×4 k-mesh, 6×6×6 k-mesh for the density and further k-points of its own for the field's response): 2.1 min on 16 vCPUs (AMD EPYC).", "pydefect, finite-size charge corrections, 15 runs: 2 to 4 s each on 4 vCPUs (AMD EPYC), summing to 40 s.", "Its runs, timed or not, include those on the perfect crystal, and the semilocal search for the defect's structures."]}}